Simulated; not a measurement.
{"formula": "ZnCl6", "space_group": "P-1", "property": "orbital make-up of the electronic states", "method": {"name": "r²SCAN+rVV10, with Löwdin's projections of the states", "program": "our DFT code", "known_error": "In our tests on 61 crystals, our DFT code and VASP agreed within 0.05 eV on a centre and 1 point on a share nine times in ten, but another choice of orbitals often changes a share by 10 to 60% of itself, and typically moves a centre by 0.1 eV, or by 0.3 for an early metal's d and 0.7 for a metal's p."}, "notes": ["Our DFT code projects the states on free atoms' orbitals, made orthogonal by Löwdin's method, and our own script averages over energy, so counts and shares are approximate.", "A shell's centre is the mean energy of the middle 80% of its filled states, over all its element's atoms, and its marks are the means around their 10% and 90% points. Its count includes its share of the bonds, so a formally empty shell has one too.", "In our tests against measurement (in arXiv:1505.05245 and arXiv:2007.11150), r²SCAN put the d states of Zn and Cd 1.6 to 3.2 eV too high.", "Energies are from the valence-band top, and states are counted down to −17 eV. A shell may have gaps between its marks, so its centre is a mean and needn't be a level. Weight in a distant band can pull a mark far out, and the centre too.", "The shares of the highest filled and the lowest empty state are means over any states that are degenerate with them. Those within 0.3 eV can differ, since a flatter band nearby can outweigh that state.", "The rest of the states lies in shells that aren't named, such as most elements' outer s, or in no orbital, as between the atoms. Most metals' empty p shells aren't projected on, so their neighbours' counts and shares take in part of that weight.", "The remaining notes are on the crystal's structure and ground state.", "The gap of a halide in r²SCAN+rVV10 is typically 25 to 35% too narrow, by our tests."], "caution": "The crystal's structure or ground state is in some doubt; see the notes after the results.", "values": {"filled_shells": {"Zn 3d": {"electrons_per_atom": 10.0, "centre_eV": -5.43, "lower_mark_eV": -5.8, "upper_mark_eV": -4.5}, "Cl 3p": {"electrons_per_atom": 5.2, "centre_eV": -2.38, "lower_mark_eV": -5.4, "upper_mark_eV": -0.4}}, "shares_within_0.3_eV_of_the_valence_band_top_percent": {"Cl 3p": 98, "Zn 3d": 1, "the rest": 1}, "shares_within_0.3_eV_of_the_conduction_band_bottom_percent": {"Cl 3p": 88, "the rest": 12}, "shares_of_the_highest_filled_state_percent": {"Cl 3p": 99, "Zn 3d": 1}, "shares_of_the_lowest_empty_state_percent": {"Cl 3p": 80, "the rest": 20}}, "structure": {"cell": {"a": 3.521, "b": 6.489, "c": 7.265, "alpha": 94.3, "beta": 94.43, "gamma": 88.8}, "sites": [["Zn", "1a", 0, 0, 0], ["Cl", "2i", 0.2123, 0.742, 0.4478], ["Cl", "2i", 0.0097, 0.3352, 0.8137], ["Cl", "2i", 0.4823, 0.8415, 0.8172]], "relaxed_in": "r²SCAN+rVV10", "starting_structure": "a calculated one from the Open Quantum Materials Database"}, "ground_state": {"method": "r²SCAN+rVV10", "program": "our DFT code", "energy_above_hull_meV_per_atom": 53, "magnetic_order": "none"}, "notes_on_the_results": {"notes": ["The remaining notes are on the crystal's structure and ground state.", "The crystal's relaxation moved far from the starting structure."]}, "run_times": {"this_property": ["Our DFT code, r²SCAN+rVV10 single point with density of states (7 atoms, 112 k-points, 1,152-point k-mesh for the density of states): 26 s on 16 vCPUs (Intel Xeon)."]}}